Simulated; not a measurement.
{"formula": "W2MoTe6", "space_group": "P3m1", "property": "large polarons", "method": {"name": "r²SCAN+rVV10, by Fröhlich's model and Feynman's solution of it, from the band masses, the Born charges and the vibrations at Γ, with the response to a field in r²SCAN", "program": "dft", "known_error": "In our tests on six simple semiconductors and halides, the electrons' coupling lay within 20% of the value that follows from measurements in five (listed by Devreese, arXiv:cond-mat/0004497) and was half of it in CuCl (whose measured phonon we took from memory), and holes, edges of d or f bands and compounds of Pb, Bi or Po weren't tested."}, "notes": ["Spin–orbit coupling is left out. Where an edge is made of the levels of W or Te, other than s levels, it can change that carrier's mass severalfold, and the other values change with the mass.", "Masses are in electron masses, at the polar phonons' energy from each band edge, and α is the Fröhlich coupling. The model leaves out short-range forces, which can trap a carrier whatever its α.", "Here k is in the reciprocal vectors of the cell that is given.", "The remaining notes are on the crystal's structure and ground state.", "Without spin–orbit coupling, a narrow gap in r²SCAN+rVV10 of a compound of Sb, Te, Hg or Tl can be too wide as well as too narrow.", "With spin–orbit coupling a gap in r²SCAN+rVV10 is usually too narrow, so it needn't be nearer the real one than the gap without."], "caution": "Some of these results are doubtful; see the notes after them.", "values": {"electron_frohlich_coupling": null, "electron_polaron_binding_meV": null, "electron_polaron_mass_m_e": null, "hole_frohlich_coupling": null, "hole_polaron_binding_meV": null, "hole_polaron_mass_m_e": null, "mean_longitudinal_polar_phonon_meV": 28}, "structure": {"cell": {"a": 3.538, "c": 22.046}, "sites": [["W", "1a", 0, 0, 0], ["W", "1b", "1/3", "2/3", 0.3224], ["Mo", "1a", 0, 0, 0.6445], ["Te", "1a", 0, 0, 0.2408], ["Te", "1a", 0, 0, 0.404], ["Te", "1b", "1/3", "2/3", 0.0816], ["Te", "1b", "1/3", "2/3", 0.563], ["Te", "1b", "1/3", "2/3", 0.7259], ["Te", "1b", "1/3", "2/3", 0.9184]], "relaxed_in": "r²SCAN+rVV10", "starting_structure": "a calculated one from the Alexandria database"}, "ground_state": {"method": "r²SCAN+rVV10", "program": "dft", "energy_above_hull_meV_per_atom": 32, "magnetic_order": "none"}, "notes_on_the_results": {"notes": ["ε∞ is 13.83 and ε₀ is 14.6, and 1/ε∞ − 1/ε₀, as a mean over directions, is 0.00366. The longitudinal polar modes that screen most lie between 25 and 30 meV.", "Electrons, at K: the conductivity mass is 0.89, and α uses ⟨√m⟩² = 1.2. Summed over the polar modes, α is 0.09, and with a mean phonon of 28 meV the length √(ħ/2mω) is 10.6 Å. The polaron is bound by 2.4 meV, and its mass is 0.91. With the band's anisotropy, the coupling is taken to add to the polaron's mass as α = 0.13 would in a round band. By direction and band, the masses run from about 0.56 to 19 or more, so one mass stands for them only roughly. None of these numbers for the electrons counts as a value, since in r²SCAN+rVV10 another valley at a point near k = (0.19, 0.19, 0), or a flat stretch of the band, lies within 0.05 eV of their edge, and the model leaves that out.", "Holes, at H: the conductivity mass is 0.32, and α uses ⟨√m⟩² = 0.73. Summed over the polar modes, α is 0.07, and with a mean phonon of 28 meV the length √(ħ/2mω) is 13.6 Å. The polaron is bound by 1.9 meV, and its mass is 0.32. With the band's anisotropy, the coupling is taken to add to the polaron's mass as α = 0.05 would in a round band. By direction and band, the masses run from about 0.41 to 16 or more, so one mass stands for them only roughly. None of these numbers for the holes counts as a value, since in some directions their band turns back short of the energy at which its mass is fitted, which can make the conductivity mass several times too light, and since in r²SCAN+rVV10 another valley at A, or a flat stretch of the band, lies within 0.05 eV of their edge, and the model leaves that out.", "The lowest vibration at Γ, at 7 cm⁻¹, is too near zero to tell whether the crystal would distort.", "In this method a strain lowers the structure's energy, so it is mechanically unstable, and these values are for it undistorted.", "With so narrow a calculated gap, ε∞ and a light band's mass can be far off, and the polarons' values with them."]}, "run_times": {"this_property": ["r²SCAN+rVV10 finite-difference Γ-point phonons with their ground state (9 atoms, 144 k-points): 2.0 min on 16 vCPUs (Intel Xeon).", "r²SCAN DFPT permittivity and Born charges with their ground state (9 atoms, 144 k-points, further k-points of its own for the field's response): 48 s on 16 vCPUs (Intel Xeon).", "r²SCAN+rVV10 single point with band energies, 2 runs (9 atoms, 144 k-points): 9 s (bands at 71 k-points) and 18 s (bands at 70 k-points) on 16 vCPUs (Intel Xeon).", "r²SCAN+rVV10 single point with band energies, 6 runs (9 atoms, 144 k-points): from 17 s (bands at 1 k-point) to 22 s (bands at 8 k-points) on 4 vCPUs (Intel Xeon), summing to 1.9 min.", "Together these used 60 vCPU-minutes."]}}